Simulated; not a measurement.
{"property": "XPS core-level shifts at a defect", "host": "zinc-blende GaAs", "formula": "GaAs", "space_group": "F-43m", "defect": "Si on a site of Ga next to a vacancy of Ga", "symbol": "Si_Ga–v_Ga(-2)", "charge": -2, "series": ["Core-level shifts of Si in zinc-blende GaAs", "Core-level shifts of the host's atoms around a guest on a site of Ga next to a vacancy of Ga in zinc-blende GaAs"], "method": "Every value is calculated by DFT, and not measured, in the plane-wave PAW program VASP 6.6.1. The cell has 216 sites, on a lattice from r²SCAN in our DFT code, with one mean-value k-point, a cutoff of 410 eV, a finer grid for the density than usual and the PAW files As_GW, Ga_GW and Si_GW. The start is the lowest state of this charge in an earlier search of many sites, shapes and spins, in r²SCAN and HSE06. Its relaxation is in the meta-GGA r²SCAN, as a closed shell. That state's bonds, charges and core levels are used to choose at most three atoms, within 5.5 Å of the defect. On that structure, r²SCAN, the screened hybrid HSE06 and the GGA PBEsol give each one's binding energy as the difference of two total energies (ΔSCF), without and with a whole core hole. Its electron leaves the cell, the valence electrons relax, and the atoms and the other core electrons are held. The hole has no spin, and there is no spin–orbit coupling. Such an energy holds a constant of the PAW file, so only its shift is given, from a reference in the same supercell. Our own code aligns each cell with the perfect one by its far atoms' core levels, and takes out the potential of a charged defect's images, as Kumagai and Oba's point charges (Phys. Rev. B 89, 195205) in the crystal's calculated static permittivity. Bader charges are from critic2, with the smooth valence density summed in the whole density's basins, so they can differ from all-electron ones. The warm-ups start from neutral atoms' density, which in a charged cell draws a harmless warning from VASP's mixer (BRMIX).", "definitions": "A positive shift is to a higher binding energy. It's that between two peaks of one sample, with one Fermi level, in the limit of few defects. A defect that moves the Fermi level also moves all the peaks together, which isn't counted. A charged defect's own potential is counted, with no screening by free carriers or by a nearby defect of the other sign. The initial-state part is from the Kohn–Sham core level in the ground state, and the screening part is the rest, which is negative where the electrons screen the hole better than at the reference. The final state is the one that an SCF with a closed shell reached, and there are no satellites, widths or intensities. Few atoms lie beside a dilute defect, so a shift doesn't show that its peak could be seen. A small v is a vacancy.", "lab_check": "This method missed its lab check, whose mark was a mean miss of 25%. On 36 shifts of a host's atom with one or two known bonds changed, r²SCAN's mean miss was 0.63 eV, or 56% of the measured shifts' mean size (59% in HSE06 and 52% in PBEsol). Of the 34 that were measured at 0.3 eV or more, it gave 33 the right sign and 1 almost no shift, but it gave the smaller shift of Si–H in silicon the wrong sign. All are lines of O, C, Si, Ge or As, so no metal's line was checked, and none was measured at a lone defect in a bulk crystal. They are of the same bond at a surface, at an interface or in a film, where its strain, screening and charge differ. Our shift was too large in 13 of the 14 where our defect was charged (mostly O–H), and too small in 15 of the 22 where it was neutral. On 6 shifts between two forms of a guest, mostly in heavily doped or implanted samples, r²SCAN's mean miss was 2.55 eV (89%), with every sign right. Most of that miss is from two shifts in SiO₂ between forms of opposite charge, which it made about 2.5 times too large.", "known_error": "In our tests in r²SCAN, a cell about twice as large moved 35 shifts at 16 charged defects by a mean 0.02 eV (1.5% of their mean size) and at most 0.08, and 12 shifts at 6 neutral ones by a mean 0.04 eV (6%) and at most 0.15, at a deep defect in silicon. A cutoff of 600 eV with harder PAW files for the light elements moved 20 shifts by a mean 0.01 eV (0.7%). Like atoms' core levels in the perfect cells differ by up to 0.04 eV, and mostly by under 0.01, so a shift of under 0.1 eV means little. Searching 61 defects again, with three times the random moves, found a lower state at 7 of their 183 stable charges (4%).", "notes": ["With one k-point, atoms that should be alike beside a deep defect in silicon can differ in their places and shifts, and the most shifted of them is the one given. This host's narrow gap probably gives it the same error.", "In our tests on a few gas molecules, the frozen core of this PAW file for Si made Si 2p shifts about 10% larger than all-electron ΔSCF's in PySCF with bonds to F or Cl, and about 20% with bonds to O.", "This PAW file for As freezes the shallow 3d shell that holds the hole, which can put its shifts off, above all beside O or F. "], "lines": [{"line": "Si 2p", "atom": "Si1", "which": "the defect's own Si", "neighbours_in_r²SCAN": "4 As at 2.36 to 2.42 Å", "Bader_charge_in_r²SCAN_e": 1.11, "against": "the line of Si_Ga(+1) in the same crystal", "note": "With the hole in the reference the far atoms feel only part of the charge that they do of a hole in the perfect crystal (73% in PBEsol). So some charge may have fallen towards that hole, or another final state may lie close by, and this shift is less sure.", "shift_eV": {"r²SCAN": -0.86, "HSE06": -0.88, "PBEsol": -0.81}, "agreement_between_methods": "The three methods agree on the sign. They span 0.07 eV, or 8% of their mean size.", "parts_in_r²SCAN_eV": {"initial_state": -0.87, "screening": 0.01}, "alignment_and_images_included_in_r²SCAN_eV": -0.54, "reference_sites_in_r²SCAN": [{"neighbours": "4 As at 2.39 Å"}]}, {"line": "As 3d", "atom": "As5", "which": "the As whose bonds the defect changes most, or one of several such, which is on or near a site of its own, 2.3 Å from the nearest part of the defect", "neighbours_in_r²SCAN": "1 Si at 2.36 Å and 2 Ga at 2.46 Å", "Bader_charge_in_r²SCAN_e": -0.58, "against": "the line of As in the perfect crystal", "shift_eV": {"r²SCAN": -0.71, "HSE06": -0.72, "PBEsol": -0.65}, "agreement_between_methods": "The three methods agree on the sign. They span 0.07 eV, or 10% of their mean size.", "parts_in_r²SCAN_eV": {"initial_state": -0.73, "screening": 0.02}, "alignment_and_images_included_in_r²SCAN_eV": -0.37, "reference_sites_in_r²SCAN": [{"neighbours": "4 Ga at 2.45 Å", "Bader_charge_e": -0.67}]}, {"line": "As 3d", "atom": "As4", "which": "of the As at and around the defect, the one with the largest initial-state shift, which is on or near a site of its own, 2.2 Å from the nearest part of the defect", "neighbours_in_r²SCAN": "3 Ga at 2.42 Å", "Bader_charge_in_r²SCAN_e": -0.53, "against": "the line of As in the perfect crystal", "shift_eV": {"r²SCAN": -1.16, "HSE06": -1.18, "PBEsol": -1.05}, "agreement_between_methods": "The three methods agree on the sign. They span 0.13 eV, or 12% of their mean size.", "parts_in_r²SCAN_eV": {"initial_state": -1.15, "screening": -0.01}, "alignment_and_images_included_in_r²SCAN_eV": -0.36, "reference_sites_in_r²SCAN": [{"neighbours": "4 Ga at 2.45 Å", "Bader_charge_e": -0.67}]}], "structure_in_r²SCAN": {"shape": "One Si lies on a 4-fold site of Ga, with 4 As at 2.36 to 2.42 Å. A 4-fold site of Ga is empty, 3.97 Å from the Si.", "largest_force_eV_per_Å": 0.02, "triplet_above_the_closed_shell_at_this_structure_and_k_point_eV": 1.34, "nearest_and_most_shifted_atoms": {"columns": "atom, x, y and z (Å from the defect's middle), Bader charge (e), and initial-state shift (eV; As 3d, Ga 2p and Si 2p) from its own site in the perfect crystal, or for one of the defect's own atoms from its reference. The initial-state shifts of Ga are rough here, with the d shell frozen, which has moved them by up to 0.6 eV, or more than their size", "rows": ["Si1 1.403 1.403 0.036 +1.11 -0.87", "As2 -2.660 -0.171 -1.273 -0.50 -1.08", "As3 -0.163 -2.670 -1.293 -0.51 -1.12", "As4 -2.670 -2.656 1.227 -0.53 -1.15", "As5 -0.061 -0.052 1.170 -0.58 -0.73", "As6 2.831 2.831 1.346 -0.76 +0.00", "As7 0.046 2.782 -1.413 -0.76 -0.10", "As8 2.781 0.045 -1.413 -0.75 -0.09", "Ga9 1.385 -1.319 2.711 +0.64 -0.44", "Ga10 -1.321 1.391 2.714 +0.64 -0.45", "Ga11 -1.488 1.306 -2.782 +0.63 -0.49", "Ga12 1.314 -1.493 -2.791 +0.63 -0.50", "Ga13 -4.167 1.343 -0.127 +0.63 -0.60", "Ga14 -4.161 -1.327 -2.791 +0.63 -0.62", "Ga15 -1.502 -4.163 2.716 +0.63 -0.63", "Ga16 -4.160 -4.159 0.047 +0.64 -0.60", "Ga17 -4.172 -1.497 2.724 +0.63 -0.64", "Ga18 -1.321 -4.171 -2.800 +0.63 -0.64"]}, "references": {"Si_Ga(+1)": "One Si lies on a 4-fold site of Ga, with 4 As at 2.39 Å."}, "primitive_cell_Å": ["2.8340 -2.8341 0.0000", "-2.8340 0.0000 -2.8340", "2.8340 2.8341 0.0000"], "supercell_matrix": [[3, 6, 3], [3, 0, 3], [3, 0, -3]], "nearest_image_Å": 17}, "run_times": ["r²SCAN relaxation in VASP, with core levels and a triplet's single point, 2 runs (215 to 216 atoms): 1,169 to 2,217 s each on 16 vCPUs (AMD EPYC).", "r²SCAN relaxation of the perfect cell in VASP, with core levels (216 atoms): 655 s on 16 vCPUs (AMD EPYC).", "r²SCAN single point in VASP, and its Bader charges in critic2, 3 runs (215 to 216 atoms): 765 to 1,143 s each on 16 vCPUs (AMD EPYC).", "r²SCAN single points without a core hole and with each, in VASP, from a semilocal warm-up, 3 runs (215 to 216 atoms): 717 to 1,419 s each on 16 vCPUs (AMD EPYC, Intel Xeon).", "HSE06 single point without a core hole, in VASP, from a semilocal warm-up, 3 runs (215 to 216 atoms): 1,531 to 2,315 s each on 16 vCPUs (AMD EPYC).", "HSE06 single point with a core hole, in VASP, from a semilocal warm-up, 5 runs (215 to 216 atoms): 1,677 to 2,752 s each on 16 vCPUs (AMD EPYC, Intel Xeon).", "PBEsol single points without a core hole and with each, in VASP, from a semilocal warm-up, 3 runs (215 to 216 atoms): 416 to 919 s each on 16 vCPUs (AMD EPYC, Intel Xeon).", "PBEsol single point without a core hole, in VASP, from a semilocal warm-up (216 atoms): 140 s on 16 vCPUs (Intel Xeon)."]}